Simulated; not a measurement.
{"formula": "Tl2SeBr2Cl4", "space_group": "I4/m", "property": "band gap", "method": {"name": "HSE06, without phonons or spin–orbit coupling, but for the values that name the coupling", "program": "dft", "known_error": "In our tests on 150 semiconductors to which it gave 1 to 4 eV, HSE06 missed the measured gap by 0.3 eV on average, and was up to about 1 eV too narrow in ionic ones."}, "notes": ["The change that spin–orbit coupling makes to the gap is from HSE06 made self-consistent with it.", "In our tests on five halides of Tl or Pb, HSE06's gap with the coupling was 0.4 to 1.0 eV narrower than the measured one.", "Coordinates of k are in the reciprocal axes of the conventional cell."], "structure": {"cell": {"a": 6.977, "c": 10.156}, "sites": [["Tl", "4d", 0, 0.5, 0.25], ["Se", "2a", 0, 0, 0], ["Br", "4e", 0, 0, 0.2533], ["Cl", "8h", 0.2245, 0.2624, 0]], "relaxed_in": "r²SCAN+rVV10", "starting_structure": "a calculated one, made by putting other elements into a structure from the Materials Project or the Crystallography Open Database and relaxing it with the learned potential PET-OMat"}, "values": {"band_gap_eV": 2.63, "gap_type": "indirect", "valence_top_at": "zone-boundary point k = (0, 0, 1)", "conduction_bottom_at": "zone-boundary point k = (0.5, 0, 0.5)", "least_direct_gap_eV": 2.97, "least_direct_gap_at": "zone-boundary point k = (0.5, 0, 0.5)", "band_gap_with_spin_orbit_eV": 2.61, "least_direct_gap_with_spin_orbit_eV": 2.92}, "ground_state": {"method": "r²SCAN+rVV10", "program": "dft", "energy_above_hull_meV_per_atom": 2, "band_gap_eV": 2.14, "band_gap_with_spin_orbit_eV": 2.12, "magnetic_order": "none"}, "run_times": {"this_property": ["HSE06 single point with band energies, 2 runs (9 atoms, bands at 2 k-points): 8 s (16 k-points) and 20 s (4×4×4 k-mesh) on 16 vCPUs.", "HSE06+SOC single point with band energies (9 atoms, 16 k-points, bands at 2 k-points): 31 s on 16 vCPUs (AMD EPYC).", "Together these used 16 vCPU-minutes."]}}